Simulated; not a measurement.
{"formula": "C20H22MnN12O4", "space_group": "P-1", "property": "effective masses", "method": {"name": "r²SCAN+rVV10 without spin–orbit coupling or phonons, as the bare bands' conductivity masses, averaged over each edge's carriers at 300 K", "program": "The DFT code and BoltzTraP2 26.3.1"}, "notes": ["A carrier's mass is the harmonic mean over directions.", "The distance to the next band is the least at one k-point, among the states within 0.1 eV of the edge.", "A density-of-states mass is that of one band with both spins which would hold as many carriers.", "The moments are held in their order, which a real crystal may have lost at 300 K. Another order, even of nearly the same energy, can halve or double a heavy mass.", "Values are capped at 50 mₑ. A heavier mass is only rough, and the interpolation's noise can make it far too light.", "Coordinates of k are in the reciprocal axes of the conventional cell.", "The remaining notes are on the crystal's structure and ground state.", "Without a U, the gap in r²SCAN+rVV10 of a compound with moments on an open d shell can be several times too narrow.", "r²SCAN+rVV10 can choose the wrong magnetic order, or give one to a crystal that really has none."], "caution": "Some of these results are doubtful; see the notes after them.", "structure": {"cell": {"a": 8.28, "b": 7.986, "c": 8.574, "alpha": 83.49, "beta": 76.9, "gamma": 92.65}, "sites": [["Mn", "1a", 0, 0, 0], ["C", "2i", 0.0056, 0.51, 0.7715], ["C", "2i", 0.0635, 0.3826, 0.8579], ["C", "2i", 0.1989, 0.6806, 0.1084], ["C", "2i", 0.1998, 0.3449, 0.4367], ["C", "2i", 0.2692, 0.4428, 0.2898], ["C", "2i", 0.3014, 0.2603, 0.5215], ["C", "2i", 0.441, 0.4555, 0.2285], ["C", "2i", 0.4236, 0.8216, 0.4472], ["C", "2i", 0.473, 0.2696, 0.461], ["C", "2i", 0.4585, 0.6319, 0.6868], ["O", "2i", 0.037, 0.9591, 0.7496], ["O", "2i", 0.2607, 0.0921, 0.9706], ["N", "2i", 0.0644, 0.7368, 0.0688], ["N", "2i", 0.1626, 0.5309, 0.2067], ["N", "2i", 0.2171, 0.9295, 0.3773], ["N", "2i", 0.2604, 0.8377, 0.4994], ["N", "2i", 0.3472, 0.9678, 0.2573], ["N", "2i", 0.4794, 0.9015, 0.2966], ["H", "2i", 0.0414, -0.0013, 0.3148], ["H", "2i", 0.0656, 0.6249, 0.6998], ["H", "2i", 0.0668, 0.3355, 0.4866], ["H", "2i", 0.1218, 0.9039, 0.6776], ["H", "2i", 0.1875, 0.3667, 0.8737], ["H", "2i", 0.2455, 0.1846, 0.6354], ["H", "2i", 0.321, 0.7455, 0.0752], ["H", "2i", 0.3063, 0.0601, 0.0656], ["H", "2i", 0.3499, 0.0885, 0.8722], ["H", "2i", 0.3256, 0.6243, 0.7361], ["H", "2i", 0.4965, 0.5342, 0.1158]], "relaxed_in": "r²SCAN+rVV10", "starting_structure": "a measured one from the Crystallography Open Database"}, "values": {"electron_mass_mₑ": 2.9, "electron_masses_by_direction_mₑ": {"at 14° from [1−11]": 1.6, "at 5° from [10−1]": 3.9, "at 19° from b": 6.2}, "electron_density_of_states_mass_mₑ": 2.6, "effective_density_of_conduction_states_at_300_K_per_cm3": 1.1e+20, "conduction_bottom_at": "zone-boundary point k = (0.5, 0, 0.5)", "distance_to_the_next_conduction_band_of_its_spin_eV": 0.22, "distance_to_the_conduction_bottom_of_the_other_spin_eV": 0.01, "hole_mass_mₑ": "over 50", "hole_masses_by_direction_mₑ": {"at 13° from the normal to the ab plane": "over 50", "at 16° from a": "over 50", "at 13° from the normal to the ac plane": "over 50"}, "hole_density_of_states_mass_mₑ": 14, "effective_density_of_valence_states_at_300_K_per_cm3": 1.3e+21, "valence_top_at": "zone-boundary point k = (0, 0.5, 0.5)", "distance_to_the_next_valence_band_of_its_spin_eV": 0.21, "distance_to_the_valence_top_of_the_other_spin_eV": 1.27}, "ground_state": {"method": "r²SCAN+rVV10", "program": "dft", "energy_above_hull_meV_per_atom": 212, "magnetic_order": "ferromagnetic", "kind_of_order_is_decided_in_this_method": false}, "notes_on_the_results": {"notes": ["Holes, whose edge lies at the zone-boundary point k = (0, 0.5, 0.5): 150 mₑ at 13° from the normal to the ab plane, 520 at 16° from a and 1300 at 13° from the normal to the ac plane, with a harmonic mean of 320. Their density-of-states mass, that of one band with both spins which would hold as many carriers as all their valleys do, is 13.7 mₑ. At the edge's own wavevector, the next band of its spin lies 0.26 eV lower. Among the states within 0.1 eV of the edge, that vertical distance falls to about 0.21 eV. The other spin's edge lies about 1.27 eV lower.", "The gap of these bands, 2.01 eV, is well under HSE06's, 3.70, so their edges may be other states than the real ones, or have other shapes.", "The remaining notes are on the crystal's structure and ground state.", "Its volume ends 8% smaller than in the measured structure from which it began. The calculation leaves out thermal and zero-point expansion.", "The magnetic order is undecided, since the lowest states are too close to rank with confidence. The spins lie 8.0 Å or more apart and hardly couple, so they would be paramagnetic at all but the lowest temperatures."], "on_the_method": {"known_error": "We have no test on magnets or on crystals of molecules or on bands as narrow as its holes', whose masses depend strongly on the functional, and whose real carriers often hop as small polarons."}}, "run_times": {"this_property": ["r²SCAN+rVV10 single point with band energies, 6 runs (59 atoms, 90 k-points, spin-polarised): from 77 s (bands at 61 k-points) to 4.7 min (bands at 320 k-points) on 16 vCPUs, summing to 13 min.", "BoltzTraP2, band interpolation and Boltzmann transport (59 atoms, 6 bands, 397 irreducible k-points): 5 s on 4 vCPUs (Intel Xeon).", "Together these used 3.5 vCPU-hours."]}}